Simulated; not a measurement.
{"formula": "Y2Au4Al3", "space_group": "Cmce", "property": "orbital make-up of the electronic states", "method": {"name": "r²SCAN, with Löwdin's projections of the states", "program": "our DFT code", "known_error": "In our tests on 61 crystals, our DFT code and VASP agreed within 0.05 eV on a centre and 1 point on a share nine times in ten, but another choice of orbitals often changes a share by 10 to 60% of itself, and typically moves a centre by 0.1 eV, or by 0.3 for an early metal's d and 0.7 for a metal's p."}, "notes": ["Our DFT code projects the states on free atoms' orbitals, made orthogonal by Löwdin's method, and our own script averages over energy, so counts and shares are approximate.", "A shell's centre is the mean energy of the middle 80% of its filled states, over all its element's atoms, and its marks are the means around their 10% and 90% points. Its count includes its share of the bonds, so a formally empty shell has one too.", "Energies are from the Fermi level, and states are counted down to −12 eV, or −17 for Y 4d and Al 3p. A shell may have gaps between its marks, so its centre is a mean and needn't be a level. Weight in a distant band can pull a mark far out, and the centre too.", "Densities of states are of both spins, and are converged to about 5%, except beside narrow peaks and in dips. Those at the Fermi level are averaged over about 0.1 eV, so beside a steep edge they take in its tail.", "The rest of the states lies in shells that aren't named, such as most elements' outer s, or in no orbital, as between the atoms. Most metals' empty p shells aren't projected on, so their neighbours' counts and shares take in part of that weight.", "The d shell of Y is wide enough to take in part of the neighbours' states, so its weight in the filled states and at the Fermi level can be too high.", "These states are calculated without spin–orbit coupling, which would split Au 5d."], "values": {"filled_shells": {"Y 4d": {"electrons_per_atom": 2.1, "centre_eV": -2.72, "lower_mark_eV": -6.8, "upper_mark_eV": -0.3}, "Au 5d": {"electrons_per_atom": 9.6, "centre_eV": -5.56, "lower_mark_eV": -6.7, "upper_mark_eV": -4.2}, "Al 3p": {"electrons_per_atom": 2.5, "centre_eV": -3.64, "lower_mark_eV": -7.4, "upper_mark_eV": -0.6}}, "states_at_the_fermi_level_per_eV_per_atom": 0.34, "mean_states_per_eV_per_atom_in_ranges_from_the_fermi_level": {"−1.5 to 0 eV": 0.42, "−0.3 to 0 eV": 0.36, "0 to 0.3 eV": 0.43, "0 to 1.5 eV": 0.49}, "shares_at_the_fermi_level_percent": {"Y 4d": 42, "Al 3p": 29, "Au 5d": 10, "the rest": 19}, "states_at_the_fermi_level_per_eV_per_atom_of_its_element": {"Y 4d": 0.65, "Au 5d": 0.079, "Al 3p": 0.3}}, "structure": {"cell": {"a": 5.779, "b": 15.632, "c": 7.637}, "sites": [["Y", "8f", 0, 0.1053, 0.4038], ["Au", "8e", 0.25, 0.4398, 0.25], ["Au", "8f", 0, 0.1789, 0.0266], ["Al", "4a", 0, 0, 0], ["Al", "8e", 0.25, 0.2695, 0.25]], "relaxed_in": "r²SCAN", "starting_structure": "a calculated one from the Alexandria database"}, "ground_state": {"method": "r²SCAN", "program": "our DFT code", "energy_above_hull_meV_per_atom": 45, "magnetic_order": "none"}, "notes_on_the_results": {"notes": ["Within 1.5 eV of the Fermi level the density of states, per eV and atom and averaged over about 0.1 eV, is highest (0.63) at +0.80 eV. It stays above half of that from −2.08 to +1.38 eV, which reaches beyond those 1.5 eV. Within 1.5 eV of the Fermi level it is lowest (0.27) at the upper end of that range."]}, "run_times": {"this_property": ["Our DFT code, r²SCAN single point with density of states (18 atoms, 245 k-points, 1,296-point k-mesh for the density of states): 1.7 min on 16 vCPUs (Intel Xeon)."]}}